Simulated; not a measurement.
{"subject": "Diffusion of one Co adatom on Cu(100) with In in a quarter of its top layer", "series": ["Adatoms on Cu(100) with In in a quarter of its top layer, in which the adatom changes", "Co adatoms on Cu(100), with a solute in a quarter of its top layer, in which the solute changes"], "substrate": "The cell has Cu₇₆In₄ and one adatom, in 10.07 × 10.07 Å at 90°, and is 22.6 Å high. It was cut from the fcc crystal (a = 3.561 Å in r²SCAN+rVV10), with close-packed rows along x, and its lowest 32 atoms are held. The added element's arrangement is a chosen model, p(2×2), and wasn't compared with others, such as mixed, clustered or misfitted ones. The clean slab was relaxed in each semilocal method, also from one random shake, which found nothing lower by over 0.02 eV. No other reconstruction was tried, whatever the real face does.", "method": {"r²SCAN+rVV10": "Plane-wave PAW in the DFT code, with a cutoff of 510 eV (the middle of a smooth one), 3 × 3 k-points centred on Γ, Gaussian smearing of 0.15 eV extrapolated to zero, and a dipole correction. Spin is collinear, with a free moment. Each site and saddle is converged to 0.03 eV/Å on DFT's own forces, and each saddle's DFT curvature along its path is negative or nearly zero, unless a doubt says otherwise. Forces had an SCF tolerance of 1e-6 eV an atom, which is looser than the default. Each energy had the default, and the program's search for lower electronic states.", "PBEsol": "Converged in the same way at its own lattice constant (+0.1%), with a cutoff of 420 eV. Its points began at r²SCAN+rVV10's, and it had no search of its own for other sites or paths.", "RPBE": "Converged in the same way at its own lattice constant (+3.2%), with a cutoff of 420 eV. Its points began at r²SCAN+rVV10's, and it had no search of its own for other sites or paths.", "search": "The learned potential PET-OMat-S v1.0.0, corrected to this case's 26 r²SCAN+rVV10 points, proposed the structures. From 9 unlike places it found 1 site and traced 2 paths between sites, and 5 exchanges with one surface atom, of which DFT followed the lowest if it came within about 0.6 eV of the hops. Every energy here is DFT's, but which sites a saddle joins, and the stability of each point in other directions, rest on that corrected potential.", "left_out": "The energies have no zero-point or thermal part, and no spin–orbit coupling. The cell is neutral, and the surface has no defects but those named."}, "known_errors": ["No measurement on a strained, capped, alloyed or partly covered metal was compared. Against 87 measured barriers on flat faces, mostly of metals, r²SCAN+rVV10's median error is 26% (0.08 eV), more often too high than too low, which misses our mark of 20%. Between cases that share an adatom or a substrate and differ by over 0.1 eV, it has the right order in 169 of 186 pairs, with a mean error of 47% of the mean difference. The measurements have errors too, and those of different laboratories sometimes differ severalfold. On the 67 that all three have, the median errors are 25% in r²SCAN+rVV10, 26% in PBEsol and 19% in RPBE.", "Against 26 measured adsorption energies of metal atoms, nearly all on metals, r²SCAN+rVV10's median error is 26% (0.53 eV; always guessing the measured median gives 15%), and it binds too strongly in 21. That misses our mark of 10%.", "A harder search from other starts, begun on another potential, was made for 24 random cases of this sort. It changed none of 31 barriers by over 0.03 eV, and 2 more had a value in only one of the searches. Rearranged structures are only met by chance, and it met one over 0.1 eV below the usual search's lowest in 1 of those cases. In one its lowest site was 1.6 eV (20%) higher.", "In 15 random cases on flat metals, two more layers with a finer k-mesh and more vacuum changed barriers by a mean of 0.01 eV (2% of their mean size) and at most 0.03 eV, and adsorption energies by a mean of 0.04 eV (1% or less of their mean size) and at most 0.14 eV. In 1 case the larger cell gave no barrier. In one more the two cells' lowest sites were unlike structures, 2.8 eV apart.", "In 11 random cases on flat metals, a wider cell changed barriers by a mean of 0.01 eV (3% of their mean size) and at most 0.07 eV, and adsorption energies by a mean of 0.04 eV (1% of their mean size) and at most 0.11 eV. In one more the two cells' lowest sites were unlike structures, 1.1 eV apart."], "meanings": "An adsorption energy is from the clean slab and the free atom, and is negative where the atom binds. A barrier for hopping is the highest saddle on the lowest route that was found from the adatom's lowest site to a copy of it, less that site's energy. A structure counts as rearranged, and not as a site, if an atom of the slab has left its place, or if the adatom lies over 2 Å below where it would touch the slab from above (by covalent radii).", "doubts": ["Some of these results are doubtful; see the notes after them."], "energies_eV": {"barrier for hopping, in the easiest direction": {"r²SCAN+rVV10": 0.565, "PBEsol": 0.667, "RPBE": 0.522}, "adsorption energy": {"r²SCAN+rVV10": -3.233, "PBEsol": -3.542, "RPBE": -2.504}, "adsorption energy in the rearranged structure": {"r²SCAN+rVV10": -3.951}}, "not_found": ["The barrier for exchange with a surface atom isn't given in r²SCAN+rVV10, PBEsol and RPBE, as r²SCAN+rVV10's lowest route slides a whole endless row of the surface, which only so small a cell allows. That route's top lies 0.34, 0.21 and 0.21 eV above the site."], "agreement_between_methods": ["The barrier for hopping spans 0.145 eV among these 3 methods, or 25% of their mean size.", "The adsorption energy spans 1.038 eV among these 3 methods, or 34% of their mean size.", "They agree on the sign of each energy that more than one of them gives."], "rates_per_second": {"about": "At 25, 100, 250 and 400 °C, for crossing one copy of that saddle from the site that its barrier counts from, by transition-state theory with no tunnelling or recrossing. Every method takes r²SCAN+rVV10's prefactors, which treat the adatom alone, on a held slab, as a quantum harmonic oscillator. The prefactors haven't been checked against measurements, and an error of 0.1 eV in a barrier changes a rate 49-fold at 25 °C and 5.6-fold at 400 °C.", "hopping, in the easiest direction": {"prefactor": "5.1e12, 5.0e12, 5.0e12, 5.0e12 (from vibrations of 3.2, 4.5 and 5.3 THz at the site, and 2.6 and 6.0 THz across the saddle)", "r²SCAN+rVV10": "1.4e3, 1.2e5, 1.8e7, 2.9e8", "PBEsol": "2.7e1, 4.9e3, 1.9e6, 5.1e7", "RPBE": "7.6e3, 4.5e5, 4.7e7, 6.2e8", "fastest_over_slowest": "2.8e2, 91, 25, 12"}}, "routes_in_r²SCAN+rVV10": {"barrier for hopping, in the easiest direction": "Routes of this height span the whole plane. On the corrected potential one of them has 2 moves, of 3.0 and 2.0 Å, and advances by (5.0, 0.0) Å."}, "sites_and_saddles_in_r²SCAN+rVV10": {"lowest site": {"place": "0.3 Å from a fourfold hollow", "nearest_neighbours_A": "1 Cu at 2.36, 2 Cu at 2.43, 1 In at 2.60", "height_over_the_clean_slab's_outermost_atom_A": 1.15, "most_displaced_atom_of_the_slab": "In, by 0.26 Å", "adatom's_Bader_charge_e": 0.13, "adatom's_Hirshfeld_moment_muB": 2.07, "cell's_moment_muB": 2.14, "change_in_the_work_function_eV": -0.26, "atoms_around_the_adatom_A": "Co 0.00 0.00 0.00; Cu -1.11 -1.11 -1.76; Cu -0.93 1.46 -1.70; Cu 1.46 -0.93 -1.70; In 1.67 1.67 -1.08; Cu 0.24 0.24 -3.51; In 1.48 -3.43 -1.11; In -3.43 1.48 -1.11; Cu -1.03 -3.59 -1.75; Cu -3.59 -1.03 -1.75; Cu 0.23 -2.28 -3.49; Cu -2.28 0.23 -3.49"}, "saddle of the hop": {"energy_over_the_lowest_site_eV": 0.565, "place": "the site atop an atom", "nearest_neighbours_A": "1 Cu at 2.25, 1 In at 2.76", "height_over_the_clean_slab's_outermost_atom_A": 1.43, "most_displaced_atom_of_the_slab": "Cu, by 0.23 Å", "adatom's_Bader_charge_e": 0.13, "adatom's_Hirshfeld_moment_muB": 2.1, "cell's_moment_muB": 2.1, "change_in_the_work_function_eV": -0.34, "adatom's_rough_share_of_the_motion_along_the_path": 0.92, "atoms_around_the_adatom_A": "Co 0.00 0.00 0.00; Cu 0.00 -0.08 -2.25; In 0.00 2.43 -1.31; In 0.00 -2.55 -1.29; Cu -2.48 -0.12 -1.97; Cu 2.48 -0.12 -1.97; Cu -2.51 2.40 -2.01; Cu 2.51 2.40 -2.01; Cu -2.51 -2.64 -2.02; Cu 2.51 -2.64 -2.02; Cu -1.28 1.18 -3.81; Cu 1.28 1.18 -3.81"}, "saddle of the exchange, whose barrier isn't given": {"nearest_neighbours_A": "1 Cu at 2.32, 2 Cu at 2.35, 1 In at 2.63, 1 In at 2.67", "height_over_the_clean_slab's_outermost_atom_A": 0.57, "most_displaced_atom_of_the_slab": "Cu, by 2.35 Å, with its neighbours 1 Co at 2.32, 1 Cu at 2.35, 1 Cu at 2.37, 1 In at 2.79, 1 In at 2.81 Å", "adatom's_Bader_charge_e": 0.06, "adatom's_Hirshfeld_moment_muB": 1.97, "cell's_moment_muB": 2.13, "change_in_the_work_function_eV": -0.06, "adatom's_rough_share_of_the_motion_along_the_path": 0.79, "atoms_around_the_adatom_A": "Co 0.00 0.00 0.00; Cu 2.30 0.04 0.35; Cu -1.59 -1.29 -1.15; Cu -1.50 1.39 -1.16; In 1.08 -2.36 -0.46; In 1.06 2.41 -0.46; Cu -0.22 0.04 -2.80; Cu 2.25 0.03 -2.85; Cu -0.22 -2.46 -2.93; Cu -0.22 2.56 -2.93; Cu 3.51 1.34 -1.18; Cu 3.58 -1.26 -1.15; Cu -2.76 0.05 -2.89; Cu -1.27 -3.75 -1.12"}, "end of the exchange": {"nearest_neighbours_A": "1 Cu at 2.43, 1 Cu at 2.50, 2 Cu at 2.51, 1 Cu at 2.55, 1 Cu at 2.57, 1 In at 2.58, 1 Cu at 2.59, 1 In at 2.70", "height_over_the_clean_slab's_outermost_atom_A": -0.52, "most_displaced_atom_of_the_slab": "Cu, by 2.52 Å, with its neighbours 1 Cu at 2.34, 1 Cu at 2.41, 1 Co at 2.43, 1 In at 2.57 Å", "place": "in the place of the atom that it pushed out", "adatom's_Bader_charge_e": 0.07, "adatom's_Hirshfeld_moment_muB": 1.86, "cell's_moment_muB": 1.9, "change_in_the_work_function_eV": -0.2, "atoms_around_the_adatom_A": "Co 0.00 0.00 0.00; Cu 1.49 0.97 1.66; Cu -1.26 1.19 -1.80; Cu 1.24 1.17 -1.83; Cu -2.50 -0.09 -0.04; Cu -1.24 -1.32 -1.80; Cu 1.25 -1.34 -1.81; In 0.00 -2.52 0.56; Cu 2.59 -0.16 -0.07; In -0.18 2.62 0.61; Cu 2.43 2.40 -0.04; Cu -2.62 2.41 -0.08; Cu -0.01 -0.08 -3.59; Cu -2.51 -2.61 -0.08; Cu 2.51 -2.65 -0.08"}, "rearranged structure": {"energy_over_the_lowest_site_eV": -0.717, "nearest_neighbours_A": "1 Cu at 2.44, 2 Cu at 2.46, 1 Cu at 2.49, 1 Cu at 2.50, 2 Cu at 2.55, 1 In at 2.64", "height_over_the_clean_slab's_outermost_atom_A": -0.55, "most_displaced_atom_of_the_slab": "Cu, by 2.57 Å, with its neighbours 1 Cu at 2.44, 1 Cu at 2.47, 1 Cu at 2.48, 1 Cu at 2.49, 1 Cu at 2.50, 1 Cu at 2.52, 1 Cu at 2.53, 1 In at 2.61, 1 In at 2.69 Å", "adatom's_Bader_charge_e": 0.12, "adatom's_Hirshfeld_moment_muB": 1.91, "cell's_moment_muB": 1.91, "change_in_the_work_function_eV": -0.14, "atoms_around_the_adatom_A": "Co 0.00 0.00 0.00; Cu -2.44 0.02 -0.04; Cu 0.07 -2.46 -0.01; Cu 0.07 2.46 -0.01; Cu -1.19 -1.26 -1.79; Cu -1.19 1.27 -1.79; Cu 1.33 1.26 -1.77; Cu 1.33 -1.26 -1.77; In 2.60 0.00 0.49; Cu -2.42 -2.53 -0.02; Cu -2.45 2.52 -0.03; Cu 0.07 0.00 -3.56; Cu 2.58 -2.59 -0.01; Cu 2.58 2.59 -0.01"}}, "clean_surface": {"work_function_eV": {"r²SCAN+rVV10": 4.52, "PBEsol": 4.47, "RPBE": 4.18}, "top_layer's_d_band_centre_from_the_Fermi_level_eV": {"r²SCAN+rVV10": {"Cu": -2.74}}}, "free_atom": {"moment_muB": {"r²SCAN+rVV10": 3.0, "PBEsol": 3.0, "RPBE": 3.0}}, "notes_on_the_results": {"doubts": ["The search met a structure in which the atom has gone beneath the surface, or displaced or reacted with its atoms, and which is 0.72 eV lower in r²SCAN+rVV10. So any barriers are those of a metastable adatom, and the barrier to that structure, which wasn't calculated, may be lower."]}, "run_times": ["r²SCAN+rVV10 relaxation of a bulk metal in the DFT code (1 atoms): 8 s on 8 vCPUs (AMD EPYC).", "r²SCAN+rVV10 relaxation of a clean slab (80 atoms): 386 s on 16 vCPUs (AMD EPYC).", "search for sites and paths on the learned potential PET-OMat-S v1.0.0 (81 atoms): 204 s on 8 vCPUs (Intel Xeon).", "r²SCAN+rVV10 single points that steer the search in the DFT code, 8 runs (81 atoms): 321 to 1,470 s each on 16 vCPUs (AMD EPYC, AMD EPYC 9755, Intel Xeon).", "search for sites and paths on the learned potential PET-OMat-S v1.0.0, corrected to the DFT points so far, 3 runs (81 atoms): 194 to 403 s each on 8 vCPUs (AMD EPYC, Intel Xeon).", "r²SCAN+rVV10 points that settle a minimum, and its search for lower states, in the DFT code, 3 runs (81 atoms): 596 to 1,558 s each on 16 vCPUs (AMD EPYC, Intel Xeon).", "r²SCAN+rVV10 points that settle a saddle, and its search for lower states, in the DFT code, 2 runs (81 atoms): 2,177 to 3,601 s each on 16 vCPUs (AMD EPYC, Intel Xeon 6975P-C).", "r²SCAN+rVV10 single point of a clean slab, with the search for lower states, in the DFT code (80 atoms): 798 s on 16 vCPUs (Intel Xeon).", "r²SCAN+rVV10 states of a free atom in the DFT code (1 atoms): 152 s on 8 vCPUs (AMD EPYC).", "r²SCAN+rVV10 single points for the adatom's vibrations in the DFT code, 2 runs (81 atoms): 1,505 to 1,749 s each on 16 vCPUs (AMD EPYC, Intel Xeon).", "PBEsol relaxation of a bulk metal in the DFT code (1 atoms): 7 s on 8 vCPUs (AMD EPYC).", "PBEsol relaxation of a clean slab, 2 runs (80 atoms): 17 to 238 s each on 16 vCPUs (AMD EPYC).", "PBEsol single point of a clean slab, with the search for lower states, in the DFT code (80 atoms): 228 s on 16 vCPUs (AMD EPYC).", "PBEsol states of a free atom in the DFT code (1 atoms): 26 s on 8 vCPUs (AMD EPYC).", "PBEsol points that settle a minimum, and its search for lower states, in the DFT code (81 atoms): 400 s on 16 vCPUs (Intel Xeon).", "PBEsol points that settle a saddle, and its search for lower states, in the DFT code, 2 runs (81 atoms): 777 to 866 s each on 16 vCPUs (Intel Xeon).", "RPBE relaxation of a bulk metal in the DFT code (1 atoms): 6 s on 8 vCPUs (AMD EPYC).", "RPBE relaxation of a clean slab, 2 runs (80 atoms): 23 to 231 s each on 16 vCPUs (AMD EPYC).", "RPBE single point of a clean slab, with the search for lower states, in the DFT code (80 atoms): 219 s on 16 vCPUs (AMD EPYC).", "RPBE states of a free atom in the DFT code (1 atoms): 30 s on 8 vCPUs (AMD EPYC).", "RPBE points that settle a minimum, and its search for lower states, in the DFT code (81 atoms): 845 s on 16 vCPUs (Intel Xeon).", "RPBE points that settle a saddle, and its search for lower states, in the DFT code, 2 runs (81 atoms): 1,122 to 5,576 s each on 16 vCPUs (AMD EPYC, Intel Xeon)."]}